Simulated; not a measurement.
{"formula": "Bi2SF4", "space_group": "P4_2/mnm", "property": "effective masses", "method": {"name": "r²SCAN without spin–orbit coupling or phonons, as the bare bands' conductivity masses, averaged over each edge's carriers at 300 K", "program": "The DFT code and BoltzTraP2 26.3.1", "known_error": "Without spin–orbit coupling, masses in compounds of Tl, Pb, Bi, Po or At can be far off, and in our tests on two lead chalcogenides were about four times the measured ones or more."}, "notes": ["A carrier's mass is the harmonic mean over directions.", "The distance to the next band is the least at one k-point, among the states within 0.1 eV of the edge.", "Spin–orbit coupling on its heavy atoms can change the masses markedly.", "Spin–orbit coupling splits a degenerate valence top, and can make the holes' density-of-states mass lighter.", "The remaining notes are on the crystal's structure and ground state.", "Without spin–orbit coupling, the gap in r²SCAN of a compound of Pb, Bi or Po can be far wider than the real one, as it is in PbTe and Bi₂Te₃.", "With spin–orbit coupling a gap in r²SCAN is usually too narrow, so it needn't be nearer the real one than the gap without."], "values": {"electron_mass_mₑ": 0.2, "electron_masses_by_direction_mₑ": {"in the ab plane": 0.17, "along c": 0.29}, "electron_density_of_states_mass_mₑ": 0.2, "effective_density_of_conduction_states_at_300_K_per_cm3": 2.2e+18, "conduction_bottom_at": "Γ", "distance_to_the_next_conduction_band_eV": 0.46, "hole_mass_mₑ": 0.43, "hole_masses_by_direction_mₑ": {"in the ab plane": 0.35, "along c": 0.86}, "hole_density_of_states_mass_mₑ": 1.5, "effective_density_of_valence_states_at_300_K_per_cm3": 4.7e+19, "valence_top_at": "M", "distance_to_the_next_valence_band_eV": 0.0}, "structure": {"cell": {"a": 7.305, "c": 3.895}, "sites": [["Bi", "4f", 0.2839, 0.2839, 0], ["S", "2a", 0, 0, 0], ["F", "8i", 0.1642, 0.5899, 0]], "relaxed_in": "r²SCAN", "starting_structure": "a calculated one from the Alexandria database"}, "ground_state": {"method": "r²SCAN", "program": "dft", "energy_above_hull_meV_per_atom": 52, "magnetic_order": "none"}, "notes_on_the_results": {"notes": ["Two bands meet at the valence top, to within 5 meV."]}, "run_times": {"this_property": ["r²SCAN single point with band energies, 2 runs (14 atoms, 48 k-points): 7 s (bands at 1 k-point) and 11 s (bands at 40 k-points) on 4 vCPUs (AMD EPYC).", "r²SCAN single point with band energies, 5 runs (14 atoms, 48 k-points): from 9 s (bands at 186 k-points) to 12 s (bands at 320 k-points) on 16 vCPUs, summing to 57 s.", "BoltzTraP2, band interpolation and Boltzmann transport (14 atoms, 3 bands, 709 irreducible k-points): 19 s on 4 vCPUs (AMD EPYC).", "Together these used 18 vCPU-minutes."]}}